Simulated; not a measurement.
{"formula": "Cr3W(PO4)6", "space_group": "P1", "property": "dielectric response", "method": {"name": "r²SCAN+U (U = 1 eV on Cr and 3 eV on W) finite displacements for the vibrations and the Born charges, by forces and Berry phases, and HSE06 perturbation theory for the electronic permittivity, at 0 K, in its magnetic order", "program": "dft", "known_error": "In our tests of this method on magnetic insulators in which HSE06 gave a value, most of them with a U, the electronic permittivity was typically 5% from the measured one (12 crystals, whose mean errors reached 10%), and the static one typically 7% (15, many measured at room temperature, whose mean errors reached 21%)."}, "notes": ["Perturbation theory here doesn't take r²SCAN with spin, so the electronic permittivity is HSE06's, on the same structure.", "The indices and the reflectance, at normal incidence, hold well below the gap and above the vibrations, and the polarisability is by Clausius and Mossotti's relation. A single permittivity is a mean over directions, and the single index and the reflectance follow from the mean electronic permittivity. The principal indices are listed lowest first, and the birefringence is their spread.", "Tensors have x along a and y in the plane of a and b, and a Born tensor is that of the atom at its site's listed position, with a row for each direction of the field. An element's sites are numbered in the structure's order.", "The listed frequencies are harmonic, at Γ and transverse, with each degenerate set given once. Stability away from Γ wasn't calculated.", "The static permittivity is for a cell that keeps its shape, so it leaves out any part from a piezoelectric strain.", "The values leave out spin–orbit coupling.", "The remaining notes are on the crystal's structure and ground state.", "r²SCAN+U can choose the wrong magnetic order, or give one to a crystal that really has none.", "With a U, an order of the d orbitals can distort a crystal far more than it really does."], "caution": "Some of these results are doubtful; see the notes after them.", "structure": {"cell": {"a": 8.269, "b": 8.277, "c": 8.659, "alpha": 61.6, "beta": 61.64, "gamma": 60.09}, "sites": [["Cr", "1a", 0, 0, 0], ["Cr", "1a", 0.2056, 0.2193, 0.3548], ["Cr", "1a", 0.4999, 0.5048, 0.4848], ["W", "1a", 0.7135, 0.7189, 0.8424], ["P", "1a", 0.1119, 0.3837, 0.6667], ["P", "1a", 0.3144, 0.893, 0.179], ["P", "1a", 0.3807, 0.8331, 0.6654], ["P", "1a", 0.6054, 0.3181, 0.1803], ["P", "1a", 0.8281, 0.1168, 0.6691], ["P", "1a", 0.8847, 0.6114, 0.1838], ["O", "1a", 0.0205, 0.0924, 0.5092], ["O", "1a", 0.0418, 0.4052, 0.2091], ["O", "1a", 0.056, 0.2308, 0.8496], ["O", "1a", 0.0775, 0.3806, 0.5115], ["O", "1a", 0.1146, 0.964, 0.1559], ["O", "1a", 0.2333, 0.8511, 0.8501], ["O", "1a", 0.3142, 0.3746, 0.6301], ["O", "1a", 0.3354, 0.0497, 0.2034], ["O", "1a", 0.3375, 0.6965, 0.33], ["O", "1a", 0.367, 0.0261, 0.5093], ["O", "1a", 0.3748, 0.6766, 0.624], ["O", "1a", 0.3953, 0.3423, 0.2209], ["O", "1a", 0.4768, 0.8579, 0.9933], ["O", "1a", 0.5872, 0.7612, 0.687], ["O", "1a", 0.6301, 0.354, 0.3255], ["O", "1a", 0.6528, 0.4851, 0.9947], ["O", "1a", 0.6672, 0.314, 0.6353], ["O", "1a", 0.6934, 0.6276, 0.3406], ["O", "1a", 0.7511, 0.1221, 0.1586], ["O", "1a", 0.7597, 0.9565, 0.6951], ["O", "1a", 0.844, 0.6608, 0.0038], ["O", "1a", 0.857, 0.0598, 0.851], ["O", "1a", 0.9566, 0.586, 0.6981], ["O", "1a", 0.9607, 0.7611, 0.1493]], "relaxed_in": "r²SCAN+U (U = 1 eV on Cr and 3 eV on W)", "starting_structure": "a calculated one from the Materials Project"}, "values": {"static_permittivity": 15.0, "electronic_permittivity": 4.01, "ionic_permittivity": 11.0, "refractive_index": 2.0, "principal_refractive_indices": [1.955, 2.003, 2.048], "birefringence": 0.093, "reflectance_below_the_gap": 0.111, "electronic_polarisability_Å3_per_formula_unit": 51.3, "static_permittivity_tensor": [[19.6, -0.2, -1.7], [-0.2, 12.5, -0.8], [-1.7, -0.8, 12.9]], "electronic_permittivity_tensor": [[4.16, 0.05, 0.1], [0.05, 3.99, -0.05], [0.1, -0.05, 3.88]], "born_charges_e": [{"site": "Cr1", "mean": 5.88, "tensor": [[5.44, 0.91, 0.14], [-0.3, 6.02, -0.93], [-0.2, -0.36, 6.17]]}, {"site": "Cr2", "mean": 5.69, "tensor": [[6.15, 0.96, -0.26], [-1.12, 5.64, -0.09], [0.09, -0.09, 5.29]]}, {"site": "Cr3", "mean": 5.75, "tensor": [[6.48, 0.52, 0.88], [-0.63, 5.42, -0.33], [-0.51, -0.45, 5.37]]}, {"site": "W", "mean": 8.48, "tensor": [[9.19, 0.62, -0.21], [-0.58, 7.84, 0.37], [-0.02, -0.84, 8.4]]}, {"site": "P1", "mean": 5.44, "tensor": [[5.94, -0.93, -0.29], [1.38, 5.37, -0.9], [-2.12, 1.01, 5.0]]}, {"site": "P2", "mean": 4.78, "tensor": [[4.71, -2.05, -0.71], [0.4, 4.92, 1.03], [2.14, -0.66, 4.72]]}, {"site": "P3", "mean": 5.06, "tensor": [[5.29, -0.69, 0.97], [1.67, 5.62, 0.72], [2.54, -0.24, 4.28]]}, {"site": "P4", "mean": 5.48, "tensor": [[6.53, -0.94, -1.17], [1.97, 4.79, 0.06], [-0.66, 1.07, 5.13]]}, {"site": "P5", "mean": 5.23, "tensor": [[6.0, -0.67, 1.16], [1.01, 4.86, -0.79], [-1.37, -1.07, 4.83]]}, {"site": "P6", "mean": 5.21, "tensor": [[5.84, -0.92, 1.02], [-0.32, 5.12, -0.64], [0.5, -2.17, 4.66]]}, {"site": "O1", "mean": -2.06, "tensor": [[-2.46, 0.14, 1.31], [-0.32, -1.2, 0.31], [1.62, -0.11, -2.52]]}, {"site": "O2", "mean": -2.28, "tensor": [[-2.34, 1.64, -1.11], [1.65, -2.71, 0.68], [-1.15, 1.87, -1.78]]}, {"site": "O3", "mean": -2.46, "tensor": [[-1.42, -0.38, 0.42], [-1.2, -2.93, 2.17], [1.18, 1.45, -3.03]]}, {"site": "O4", "mean": -2.04, "tensor": [[-1.95, -0.69, -0.94], [-0.77, -1.71, -0.73], [-0.57, -1.15, -2.46]]}, {"site": "O5", "mean": -2.06, "tensor": [[-3.2, 0.31, -0.5], [0.5, -1.25, 0.22], [-2.06, 0.26, -1.74]]}, {"site": "O6", "mean": -1.98, "tensor": [[-1.27, 0.52, 0.46], [0.71, -2.25, -1.64], [0.24, -0.78, -2.41]]}, {"site": "O7", "mean": -2.7, "tensor": [[-4.9, -0.38, 1.37], [-1.34, -1.21, 0.69], [2.71, 0.09, -1.99]]}, {"site": "O8", "mean": -2.25, "tensor": [[-1.58, -0.23, -0.03], [-1.4, -3.6, -1.25], [-1.05, -1.25, -1.58]]}, {"site": "O9", "mean": -2.18, "tensor": [[-1.36, 1.11, -1.0], [0.42, -1.94, 0.96], [-0.97, 2.18, -3.24]]}, {"site": "O10", "mean": -2.36, "tensor": [[-1.65, 0.66, -0.94], [0.32, -3.34, 1.38], [-0.67, 1.05, -2.08]]}, {"site": "O11", "mean": -2.24, "tensor": [[-1.84, -1.03, -0.53], [-1.27, -3.15, -1.4], [-0.68, -0.95, -1.72]]}, {"site": "O12", "mean": -2.66, "tensor": [[-5.08, 0.12, 1.78], [-0.59, -1.17, 0.37], [1.54, 0.04, -1.73]]}, {"site": "O13", "mean": -2.4, "tensor": [[-1.88, 1.53, 1.67], [0.9, -2.77, -1.97], [0.48, -1.2, -2.54]]}, {"site": "O14", "mean": -2.66, "tensor": [[-4.71, 0.34, -1.7], [-0.04, -1.11, 0.04], [-2.52, 0.22, -2.17]]}, {"site": "O15", "mean": -2.37, "tensor": [[-2.47, -0.59, -0.74], [-1.1, -2.44, -1.0], [-0.73, -1.45, -2.2]]}, {"site": "O16", "mean": -2.66, "tensor": [[-2.04, -1.14, 1.4], [-0.99, -2.37, 1.31], [1.24, 1.92, -3.58]]}, {"site": "O17", "mean": -2.41, "tensor": [[-2.77, 1.99, -1.15], [1.26, -3.04, 0.94], [-0.47, 1.03, -1.42]]}, {"site": "O18", "mean": -1.94, "tensor": [[-2.5, 0.6, 0.86], [0.68, -1.4, -0.23], [0.6, 0.21, -1.93]]}, {"site": "O19", "mean": -2.21, "tensor": [[-1.59, 1.24, 0.55], [0.75, -3.25, -1.01], [0.79, -1.52, -1.8]]}, {"site": "O20", "mean": -2.73, "tensor": [[-2.73, -2.04, 0.95], [-1.72, -3.42, 1.39], [1.18, 1.8, -2.03]]}, {"site": "O21", "mean": -2.67, "tensor": [[-3.94, -0.06, -2.65], [0.04, -1.04, 0.09], [-1.94, 0.24, -3.02]]}, {"site": "O22", "mean": -2.55, "tensor": [[-3.49, 0.02, -2.74], [-0.16, -1.22, 0.12], [-0.98, 0.09, -2.95]]}, {"site": "O23", "mean": -2.68, "tensor": [[-1.95, 1.36, 0.68], [1.43, -4.07, -1.48], [1.12, -1.7, -2.03]]}, {"site": "O24", "mean": -2.45, "tensor": [[-2.45, -1.86, 1.04], [-1.27, -3.01, 1.5], [0.69, 1.44, -1.9]]}], "infrared_active_frequencies_cm-1": [57, 72, 114, 120, 137, 142, 143, 147, 156, 161, 165, 169, 177, 182, 183, 192, 201, 202, 215, 219, 235, 245, 250, 252, 264, 266, 269, 278, 285, 292, 297, 307, 307, 311, 321, 331, 334, 337, 344, 354, 359, 361, 367, 372, 378, 384, 388, 414, 419, 428, 429, 436, 455, 456, 462, 464, 481, 519, 525, 541, 542, 546, 555, 571, 572, 575, 586, 591, 597, 618, 620, 626, 652, 654, 668, 854, 863, 874, 891, 903, 948, 967, 986, 997, 1016, 1029, 1038, 1057, 1062, 1065, 1075, 1078, 1086, 1092, 1106, 1117, 1150, 1162, 1183], "permittivity_that_each_adds": [0.99, 0.11, 0.06, 0.03, 0.09, 0.08, 0.12, 0.02, 0.02, 0.17, 0.12, 0.08, 0.05, 0.18, 0.12, 0.29, 0.08, 0.03, 0.02, 0.01, 0.19, 0.05, 0.02, 0.01, 0.31, 0.18, 0.23, 0.04, 0.21, 0.34, 0.3, 0.02, 0.04, 0.69, 0.21, 0.16, 0.43, 0.08, 0.04, 0.62, 0.47, 0.42, 0.22, 0.07, 0.15, 0.31, 0.14, 0.05, 0.01, 0.03, 0.04, 0.02, 0.07, 0.01, 0.01, 0.01, 0.03, 0.01, 0.01, 0.01, 0.01, 0.02, 0.01, 0.03, 0.04, 0.01, 0.01, 0.01, 0.0, 0.03, 0.04, 0.01, 0.02, 0.01, 0.01, 0.17, 0.38, 0.26, 0.05, 0.01, 0.13, 0.06, 0.17, 0.06, 0.01, 0.15, 0.03, 0.01, 0.04, 0.05, 0.0, 0.04, 0.06, 0.04, 0.02, 0.07, 0.01, 0.0, 0.02], "other_optical_frequencies_cm-1": [], "highest_polar_longitudinal_frequency_cm-1": 1251}, "ground_state": {"method": "r²SCAN+U", "program": "dft", "energy_above_hull_meV_per_atom": 28, "magnetic_order": "ferromagnetic"}, "notes_on_the_results": {"notes": ["Of the 11.0 that the ions add to the mean permittivity, 0.99 comes from the vibration at 57 cm⁻¹ (kinetic energy 85% O). The polar vibrations' mean frequency, weighted by what each adds and taken over inverse squares, is 156 cm⁻¹.", "The lowest optical vibration's kinetic energy is 85% O, and the highest one's 69% O and 31% P.", "Where the gap without exact exchange is narrow or closed, as it is here, HSE06's electronic permittivity can be far off.", "For comparison, the crystal was relaxed again and calculated wholly in PBEsol, with a U of 2.8 eV on Cr and 6.2 eV on W. Its volume there is 0.8% larger. Its gap on the k-mesh is then 0.37 eV. That gives a mean electronic permittivity of 7.77 and a static one of 18.2, with the lowest vibration at 57 cm⁻¹. That relaxation, and any run in PBEsol with phonons or Berry phases, count in this record's times, but not in its values.", "The remaining notes are on the crystal's structure and ground state.", "The crystal's relaxation began in space group R3 with 34 atoms in the primitive cell, and didn't keep that symmetry.", "In our tests on oxides of tetravalent or pentavalent Cr, so narrow a gap in r²SCAN with a U was typically a quarter of HSE06's. So it may be several times too narrow, though the only one that we could set against measurement was too wide."]}, "run_times": {"this_property": ["r²SCAN+U finite-difference Γ-point phonons with their ground state (34 atoms, 5×5×5 k-mesh, spin-polarised): 7.3 h on 16 vCPUs (Intel Xeon).", "r²SCAN+U single point with Berry-phase polarisation, 205 runs (34 atoms, 5×5×5 k-mesh, spin-polarised): 66 s to 4.7 min each on 16 vCPUs, summing to 9.4 h.", "HSE06 single point (34 atoms, 3×3×3 k-mesh, spin-polarised): 71 min on 16 vCPUs (Intel Xeon).", "HSE06 DFPT permittivity and Born charges with their ground state (34 atoms, 3×3×3 k-mesh, further k-points of its own for the field's response, spin-polarised): 38 min on 32 vCPUs (Intel Xeon).", "PBEsol+U single point, 8 runs (34 atoms, spin-polarised): from 22 s (3×3×3 k-mesh) to 4.7 min (192 k-points) on 16 vCPUs (Intel Xeon), summing to 8.1 min.", "PBEsol+U search for the lowest filling of the orbitals (34 atoms, 8 k-points, spin-polarised, light settings): 8.8 min on 4 vCPUs (Intel Xeon).", "PBEsol+U relaxation, 2 runs (34 atoms, spin-polarised): 90 s (108 k-points, 2 steps) and 3.5 min (48 k-points, 10 steps) on 16 vCPUs (Intel Xeon).", "PBEsol+U single point with band energies, 2 runs (34 atoms, 108 k-points, spin-polarised): 1.9 min (bands at 7 k-points) and 7.3 min (bands at 200 k-points) on 16 vCPUs (Intel Xeon).", "PBEsol+U DFPT Γ-point phonons, permittivity and Born charges with their ground state (34 atoms, 108 k-points, further k-points of its own for the field's response, spin-polarised): 85 min on 16 vCPUs (Intel Xeon).", "Together these used 335 vCPU-hours."]}}